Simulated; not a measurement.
{"formula": "Ce12Re5C15", "space_group": "P-62m", "property": "surface energy and work function", "of": {"face": "(1 1 -2 0)", "terminations": ["Re, with 2 Ce at 0.18 Å beneath it as cut", "2 C, with Ce3C at 0.16 Å beneath it as cut"]}, "method": {"name": "r²SCAN on a slab", "program": "dft"}, "notes": ["The cut breaks 20.0 Ce–Ce (3.54 to 3.98 Å), 18.0 Ce–C (2.45 to 2.93 Å), 6.0 Ce–Re (3.21 to 3.27 Å) and 1.0 Re–C (1.92 Å) bonds per nm², for the two new faces together.", "The slab's two sides differ, so its energy and stress are their means, and any pair of numbers is in the order of the terminations.", "The slab is bare and stoichiometric. A learned potential (PET-OMat) chose its cut and starting positions, from which r²SCAN relaxed it, with its middle held.", "The values leave out spin–orbit coupling.", "The remaining notes are on the crystal's structure and ground state.", "r²SCAN leaves the 4f electron of trivalent Ce at the Fermi level, which can make an insulator a metal. A partly filled 4f shell has several states in r²SCAN, and a calculation can end in one that is up to 0.1 eV per atom above the lowest.", "r²SCAN can give a metal moments that are too large, or that the real one lacks, and can choose the wrong order."], "caution": "Some of these results are doubtful; see the notes after them.", "values": {"mean_surface_energy_J_per_m2": null, "work_function_eV": null}, "structure": {"cell": {"a": 10.914, "c": 5.286}, "sites": [["Ce", "3f", 0.2077, 0, 0], ["Ce", "3f", 0.5791, 0, 0], ["Ce", "6k", 0.1872, 0.4606, 0.5], ["Re", "2c", "1/3", "2/3", 0], ["Re", "3g", 0.8502, 0, 0.5], ["C", "3g", 0.2123, 0, 0.5], ["C", "3g", 0.55, 0, 0.5], ["C", "3g", 0.6739, 0, 0.5], ["C", "6j", 0.1862, 0.4716, 0]], "relaxed_in": "r²SCAN", "starting_structure": "a calculated one from the Materials Project", "slab": {"atoms": 64, "thickness_A": 10.9, "surface_cell": {"a": 5.29, "b": 18.9, "gamma": 90.0}}}, "ground_state": {"method": "r²SCAN", "program": "dft", "energy_above_hull_meV_per_atom": 0, "magnetic_order": "ferromagnetic", "kind_of_order_is_decided_in_this_method": false}, "notes_on_the_results": {"notes": ["Those differ slightly, which adds to the error of any difference between the runs, and can by itself fail a check.", "The slab, or the cell that it's set against, may not have kept the crystal's state of spins and orbitals. So its figures are unreliable, and none is given as a value.", "The remaining notes are on the crystal's structure and ground state.", "The magnetic order is undecided, since the lowest states are too close to rank with confidence.", "Spin–orbit coupling takes the ground state's density of states at the Fermi level from 0.68 to 0.87 per eV per atom. So large a change may come from a sharp peak, and is then unreliable."], "on_the_method": {"known_error": "None applies, since it gives no value."}}, "run_times": {"this_property": ["The learned potential PET-OMat, first guess at the structure, which DFT may not use (32 atoms): 9 s on 4 vCPUs (Intel Xeon).", "The learned potential PET-OMat, screening and relaxations of candidate slabs, 4 runs: from 2.1 min (at most 96 atoms, 1 face) to 7.0 min (at most 96 atoms, 7 faces) on 16 vCPUs (AMD EPYC), summing to 17 min.", "r²SCAN relaxation in a fixed cell, with its SCF unconverged (64 atoms, 16 k-points, spin-polarised, cell with vacuum): 22 min on 16 vCPUs (AMD EPYC).", "r²SCAN relaxation in a fixed cell (64 atoms, 16 k-points, spin-polarised, cell with vacuum, 8 steps): 3.2 h on 32 vCPUs (Intel Xeon).", "r²SCAN single point, with its SCF unconverged, 3 runs (spin-polarised): from 22 min (32 atoms, 396 k-points) to 61 min (64 atoms, 25 k-points, cell with vacuum) on 16 vCPUs, summing to 2.1 h.", "r²SCAN single point, 3 runs (spin-polarised): from 76 min (32 atoms, 396 k-points) to 93 min (32 atoms, 385 k-points) on 32 vCPUs (Intel Xeon), summing to 4.2 h.", "r²SCAN single point (32 atoms, 325 k-points, spin-polarised): 22 min on 16 vCPUs (Intel Xeon).", "r²SCAN relaxation in a fixed cell, 2 runs (64 atoms, spin-polarised, cell with vacuum): 25 min (14 k-points, 12 steps) and 55 min (28 k-points, 9 steps) on 16 vCPUs.", "r²SCAN single point, 2 runs (64 atoms, spin-polarised, cell with vacuum): 16 min (33 k-points) and 27 min (55 k-points) on 16 vCPUs (AMD EPYC).", "Together these used 318 vCPU-hours.", "These runs were for 3 cuts of its faces together."]}}